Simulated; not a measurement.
{"formula": "Ba3EuI8", "space_group": "I4/mmm", "property": "magnetic ordering temperature, exchange couplings and magnons", "method": {"name": "r²SCAN+U (U = 5.4 eV on Eu) linear response, with a classical Monte Carlo", "program": "The DFT code and UppASD 6.0.2", "known_error": "It gave 0.5 to 2.9 times the measured one, and came within a quarter for none."}, "notes": ["These values belong to the calculated collinear order, which may well not be the real one, and another order would have others.", "The spins are turned slightly, with all the electrons free to relax, and the energy is mapped on E = −Σ J e·e over pairs of unit vectors, so a positive J favours parallel spins.", "The model leaves out anisotropy, which can hold a collinear order against a small gain.", "The Curie–Weiss temperature is much rougher than an ordering temperature, and can have the wrong sign where couplings compete.", "A coupling's neighbours are the number of such pairs that an atom of its first site has, on average.", "With the same couplings, quantum spins S would have mean-field and Curie–Weiss temperatures (S + 1)/S times as large as these classical ones.", "The model leaves out the spins' dipolar energy, which matters where they order at a few kelvin.", "With a U the couplings and magnons may still be too strong. Classical spins order too low, which can hide that in the temperature.", "The values leave out spin–orbit coupling.", "The remaining notes are on the crystal's structure and ground state.", "r²SCAN can make the volume of a compound of divalent Eu 5% too small.", "r²SCAN puts europium's filled 4f states too high, so the real gap may be much wider than r²SCAN's.", "With spin–orbit coupling a gap in r²SCAN+rVV10 is usually too narrow, so it needn't be nearer the real one than the gap without.", "r²SCAN+rVV10 can choose the wrong magnetic order, or give one to a crystal that really has none."], "caution": "Some of these results are doubtful; see the notes after them.", "structure": {"cell": {"a": 8.161, "c": 16.313}, "sites": [["Ba", "2a", 0, 0, 0], ["Ba", "4d", 0, 0.5, 0.25], ["Eu", "2b", 0, 0, 0.5], ["I", "16m", 0.2449, 0.2449, 0.3774]], "relaxed_in": "r²SCAN+rVV10", "starting_structure": "a calculated one from the Alexandria database"}, "values": {"curie_temperature_K": null, "mean_field_temperature_K": null, "curie_weiss_temperature_K": -0.3, "model_keeps_the_order": false, "magnon_bandwidth_meV": null, "mean_spins_with_what_they_induce_μB": {"Eu": 7.0}, "chief_couplings": [{"pair": "Eu–Eu", "distance_Å": 8.16, "neighbours": 4, "J_meV": -0.02}]}, "ground_state": {"method": "r²SCAN+rVV10", "program": "dft", "energy_above_hull_meV_per_atom": 48, "magnetic_order": "ferromagnetic", "kind_of_order_is_decided_in_this_method": false}, "notes_on_the_results": {"notes": ["Europium's couplings are weak, so they can be sensitive to the PAW data, to the U, and to the orbitals on which that acts, which here are orthogonalised pseudo-atomic ones.", "In this calculation it is an insulator.", "All of one atom's couplings add up to: Eu −0.08 meV. The model fades them out between 7 and 14 Å, and each sum is of the faded ones, though the chief couplings are given whole.", "Cooled in UppASD, the model ends in a spiral or canted state, 0.08 meV per spin below this order. In that state the Eu–Eu pairs at 8.16 Å that are parallel in this order have a mean cosine of −1.00, and the Eu–Eu pairs at 9.99 Å that are parallel in this order have a mean cosine of 0.00.", "In a classical Monte Carlo (UppASD) the cooled state orders at 0.14 K, against 0.32 K in mean field. Since that state isn't the collinear order that was calculated, neither of its temperatures is given as a value. Couplings from small turns may not hold so far from the calculated order, so they suggest only that turning some spins would lower it. In one direction its order has next to no stiffness, since its layers or chains are hardly coupled or since couplings cancel, and a lone layer or chain of such spins never quite orders. So the Monte Carlo's figure is only an estimate: the temperature at which the order spreads across the finite sample that was simulated, or across one of its layers. Whether and where the real crystal orders would depend on its anisotropy and on quantum fluctuations, which are left out.", "The response is on a k-mesh of 32 points, with a smearing of 0.05 eV.", "The remaining notes are on the crystal's structure and ground state.", "The magnetic order is undecided, since the lowest states are too close to rank with confidence. The spins lie 8.2 Å or more apart and hardly couple, so they would be paramagnetic at all but the lowest temperatures.", "The gap depends on the order: in r²SCAN+rVV10 and on the same k-points, another state, with opposed spins and no net moment, has a gap that is 0.10 eV wider."]}, "run_times": {"this_property": ["r²SCAN+U single point (12 atoms, 32 k-points, spin-polarised, light settings): 23 s on 4 vCPUs (Intel Xeon).", "r²SCAN+U single point with exchange couplings (12 atoms, 32 k-points, spin-polarised): 9.0 min on 4 vCPUs (Intel Xeon).", "UppASD, classical Heisenberg Monte Carlo temperature scan with the model's ground state (1 spin and 8 couplings per cell, supercells of some thousands of spins): 3.1 min on 2 vCPUs (AMD EPYC).", "Together these used 44 vCPU-minutes."]}}